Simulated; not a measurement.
{"formula": "CaSn(PO4)2", "space_group": "P-3", "property": "electric field gradients and quadrupole couplings", "method": {"name": "r²SCAN", "program": "dft", "known_error": "In our tests on 74 crystals, 83 quadrupole couplings of various elements lay typically 10% from the measured ones, and within 25% four times in five, though small ones can be far off."}, "notes": ["The gradients are for atoms at rest. Vzz is the tensor's principal value of largest size. A coupling is the size of eQVzz/h, for the isotope's tabulated quadrupole moment Q (Stone, IAEA, INDC(NDS)-0833, 2021). A site's number counts its element's sites in the structure's order.", "Spin–orbit coupling is left out, which can move the gradients at and beside Sn. In our tests it moved some heavy elements' by next to nothing, and Bi's in Bi₂Se₃ by over half.", "The remaining notes are on the crystal's structure and ground state.", "The gap in r²SCAN is typically 20 to 30% too narrow, by our tests."], "caution": "The crystal's structure or ground state is in some doubt; see the notes after the results.", "structure": {"cell": {"a": 4.864, "c": 7.129}, "sites": [["Ca", "1a", 0, 0, 0], ["Sn", "1b", 0, 0, 0.5], ["P", "2d", "1/3", "2/3", 0.2448], ["O", "2d", "1/3", "2/3", 0.0342], ["O", "6g", 0.0607, 0.3452, 0.3171]], "relaxed_in": "r²SCAN", "starting_structure": "a calculated one from the Alexandria database"}, "values": {"sites": {"Ca": {"Vzz_1e21_V_per_m2": 0.32, "asymmetry": 0.0, "isotope": "43Ca", "quadrupole_coupling_size_MHz": 0.313, "highest_NQR_line_MHz": 0.067}, "Sn": {"Vzz_1e21_V_per_m2": -5.18, "asymmetry": 0.0}, "P": {"Vzz_1e21_V_per_m2": -3.6, "asymmetry": 0.0}, "O1": {"Vzz_1e21_V_per_m2": 6.96, "asymmetry": 0.0, "Vzz_axis": "along c (towards a neighbouring P)", "isotope": "17O", "quadrupole_coupling_size_MHz": 4.31, "highest_NQR_line_MHz": 1.29}, "O2": {"Vzz_1e21_V_per_m2": 10.6, "asymmetry": 0.28, "Vzz_axis": "at 15° to its shortest bond (to P)", "isotope": "17O", "quadrupole_coupling_size_MHz": 6.55, "highest_NQR_line_MHz": 1.94}}}, "ground_state": {"method": "r²SCAN", "program": "dft", "energy_above_hull_meV_per_atom": 64, "magnetic_order": "none"}, "notes_on_the_results": {"notes": ["By Löwdin's projections, O1's p orbital along the axis of Vzz holds 1.57 electrons, and the two across it 1.75 each on average; O2's p orbital along the axis of Vzz holds 1.52 electrons, and the two across it 1.80 each on average. These counts move charge from anions to cations, so they compare only between sites with like neighbours, and to about 0.03 electron. In our tests such counts followed large changes of a gradient, but not always those of about 10%.", "The remaining notes are on the crystal's structure and ground state.", "Another structure of this formula, one built by analogy with a form of SrSnP₂O₈, in space group C2/c, lies 63 meV per atom below the crystal."]}, "run_times": {"this_property": ["r²SCAN single point with electric field gradients (12 atoms, 288 k-points): 15 s on 4 vCPUs (Intel Xeon).", "r²SCAN single point (12 atoms, 288 k-points): 17 s on 4 vCPUs (Intel Xeon).", "Together these used 2.1 vCPU-minutes."]}}